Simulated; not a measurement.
{"formula": "Y2Pd5Ga3", "space_group": "Cmc2_1", "property": "Bader charges", "method": {"name": "r²SCAN, with Bader's analysis of the density", "program": "our DFT code", "known_error": "In our tests on over 100 crystals, our DFT code's and VASP's mean charges of an element differed by 0.01 e in the median, and by about 0.3 e at most, in perchlorates, where our DFT code's match a calculation with all the electrons."}, "notes": ["Sites are numbered by element in the order of the structure's list, and are given only where an element's atoms differ by 0.05 e or more.", "A Bader charge is not an oxidation state: in a salt it's usually smaller, and in an alloy it also counts how the atoms share the space.", "Our own script averages the atoms' charges, and gives any maximum of the density on a bond between two like atoms of a non-metal or metalloid to those atoms.", "Electrons between the atoms, as in an electride, count as an atom's unless the density has a maximum there."], "values": {"mean_charges_e": {"Y": 1.74, "Pd": -0.8, "Ga": 0.18}, "charges_of_unlike_sites_e": {"Y1": 1.7, "Y2": 1.77, "Pd1": -0.87, "Pd2": -0.56, "Pd3": -0.96, "Pd4": -0.69, "Pd5": -0.93, "Ga1": 0.16, "Ga2": 0.45, "Ga3": -0.06}, "mean_basin_volumes_Å3": {"Y": 14.7, "Pd": 20.0, "Ga": 14.8}}, "structure": {"cell": {"a": 4.154, "b": 24.827, "c": 6.746}, "sites": [["Y", "4a", 0, 0.0263, 0], ["Y", "4a", 0, 0.3243, 0.0467], ["Pd", "4a", 0, 0.0975, 0.6244], ["Pd", "4a", 0, 0.1964, 0.87], ["Pd", "4a", 0, 0.2268, 0.2944], ["Pd", "4a", 0, 0.3814, 0.4574], ["Pd", "4a", 0, 0.4417, 0.8176], ["Ga", "4a", 0, 0.1265, 0.2273], ["Ga", "4a", 0, 0.2829, 0.5961], ["Ga", "4a", 0, 0.4563, 0.1904]], "relaxed_in": "r²SCAN", "starting_structure": "a calculated one from the Alexandria database"}, "ground_state": {"method": "r²SCAN", "program": "our DFT code", "energy_above_hull_meV_per_atom": 37, "magnetic_order": "none"}, "run_times": {"this_property": ["Our DFT code, r²SCAN single point with Bader charges (20 atoms, 336 k-points): 51 s on 16 vCPUs (Intel Xeon)."]}}